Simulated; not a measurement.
{"formula": "TlMnBr6", "space_group": "C2/m", "property": "refractive index and optical absorption", "method": {"name": "r²SCAN+U+rVV10 by independent particles, moved to HSE06's gap, without excitons, local fields, phonons or spin–orbit coupling", "program": "dft", "known_error": "We have no test on magnets, and in our tests on 54 other crystals with direct gaps over 1.2 eV, it missed the refractive index measured below the gap by 3% on average."}, "notes": ["The shift exceeds the gap that it corrects, so the strength of the absorption near the edge is uncertain. Where that absorption is strong, the index is uncertain too, even at long wavelengths. In a magnet one shift for all transitions is crude, and those within an ion's own shell, which colour many such crystals, are missing. Its magnetic order, with its orbitals, has less symmetry than the given structure, and so adds to any difference between polarisations. Domains, or warmth, would average that part out. Local fields would lower the index and the absorption most for light polarised perpendicular to its layers. In our tests on four layered semiconductors, that index less the one within the layers was 0.2 to 0.6 too high, so a large birefringence may be half the real one, and a small one many times too small or of the wrong sign. If p, d or f levels of Tl form a band edge, spin–orbit coupling mixes them, which can brighten a weak or forbidden transition, though not one that parity forbids, and can shrink the spread between polarisations.", "HSE06 can hold up moments and open a false gap in a compound that is really a metal, as many with one d electron or a mixed valence are.", "The onsets share the error of HSE06's gap. In our tests on 44 magnetic insulators of 3d metals, HSE06 missed the measured gap, mostly an edge of absorption, by 0.7 eV on average, and was usually too wide.", "The remaining notes are on the crystal's structure and ground state.", "In our tests on five chlorides and bromides, the gap in r²SCAN with a U was up to 1.5 eV too narrow.", "r²SCAN+U+rVV10 can choose the wrong magnetic order, or give one to a crystal that really has none."], "caution": "Some of these results are doubtful; see the notes after them.", "structure": {"cell": {"a": 6.737, "b": 11.036, "c": 6.703, "beta": 109.05}, "sites": [["Tl", "2a", 0, 0, 0], ["Mn", "2d", 0, 0.5, 0.5], ["Br", "4i", 0.2365, 0, 0.7511], ["Br", "8j", 0.2122, 0.3373, 0.7251]], "relaxed_in": "r²SCAN+U+rVV10 (U = 1.7 eV on Mn)", "starting_structure": "a calculated one from the Alexandria database"}, "values": {"refractive_index_at_long_wavelengths": 2.58, "electronic_permittivity": 6.66, "refractive_index_at_589_nm": 2.58, "refractive_index_at_589_nm_by_polarisation": {"along b": 1.87, "at 51° from a": 2.89, "at 32° from c": 2.98}, "birefringence_at_long_wavelengths": 0.249, "birefringence_at_589_nm": 1.111, "abbe_number": null, "onset_of_direct_absorption_at_1_per_μm_eV": 1.28, "onset_above_band_gap_eV": 0.19, "onset_of_direct_absorption_at_10_per_μm_eV": 1.44, "direct_absorption_at_589_nm_per_μm": 7.2, "efficiency_of_an_ideal_solar_cell_0.5_μm_thick_by_direct_absorption_percent": 26.5}, "ground_state": {"method": "r²SCAN+U+rVV10", "program": "dft", "energy_above_hull_meV_per_atom": 101, "magnetic_order": "antiferromagnetic"}, "notes_on_the_results": {"notes": ["Every transition is moved up by 0.68 eV, which makes the least direct gap 1.26 eV, as in HSE06. The band gap in HSE06 is 1.09 eV, and without phonons nothing is absorbed between the two.", "The transition across r²SCAN+U+rVV10's least direct gap is forbidden or nearly so: its Kane energy 2|p|²/m is under 0.01 eV. The first transition at that point whose mean Kane energy is 1 eV or more lies 2.60 eV higher.", "Some polarisation reaches 1 per μm at 1.26 eV, and at 1.35 eV all of them do, a spread of 0.09 eV. The first polarisation lies at 14° from b and the last at 34° from a, 84° apart.", "Up to 8 eV, the mean ε₂, smoothed by 0.1 eV, has peaks of 4.8 at 1.6 eV, 6.4 at 3.0 eV, 3.5 at 5.2 eV and 3.7 at 7.6 eV.", "Light of 589 nm lies above the direct gap, so the index there is the real part of a complex one, which we haven't tested and which can change fast with the wavelength. The mean index rises by 0.5088 from 656 to 486 nm, for an Abbe number of 3.1, which doesn't count, since the crystal absorbs at or near those wavelengths.", "The mean indices, the absorption, its onsets and the efficiency are from n and k averaged over the three principal polarisations, whose permittivities are the eigenvalues of the complex tensor. The electronic permittivity is the mean of those eigenvalues in the static limit, and so needn't be the mean index squared. At 589 nm the three polarisations have indices of 1.88, 2.89 and 2.98, and coefficients 4πk/λ of 13, 6.1 and 2.7 per μm. The onsets that are given for single polarisations are for linear ones, which needn't be these. Where the polarisations differ much, a real film or powder can be far from their mean, depending on its grains' size and orientation.", "Sunlight (AM1.5G) offers 44.5 mA/cm² above the band gap of 1.09 eV, of which a film 500 nm thick on a mirror, with no reflection at its front, absorbs 36.6 by direct transitions. With only the radiative loss of a perfect absorber with that gap, a film's efficiency would be 26.5%. That is as uncertain as the absorption near the edge."]}, "run_times": {"this_property": ["HSE06 single point with band energies (16 atoms, 18 k-points, bands at 8 k-points, spin-polarised): 47 s on 16 vCPUs (Intel Xeon).", "r²SCAN+U+rVV10 single point with independent-particle optics (16 atoms, 90 k-points, 163 bands, k·p interpolation between the k-points, spin-polarised): 2.2 min on 16 vCPUs (Intel Xeon).", "r²SCAN+U+rVV10 single point with independent-particle optics (16 atoms, 90 k-points, 1 k-point for the optics, 36 empty bands, spin-polarised): 61 s on 16 vCPUs (Intel Xeon).", "Together these used 65 vCPU-minutes."]}}